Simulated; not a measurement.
{"formula": "BaGa2O4", "space_group": "Ama2", "property": "Pockels effect", "method": {"name": "r²SCAN perturbation theory for χ⁽²⁾, the Raman tensors, the Born charges and the vibrations at Γ, in a clamped cell at 0 K and at low optical frequency", "program": "The DFT code, with our own scripts for combining those by Veithen, Gonze and Ghosez's formula", "known_error": "The error of these figures isn't known, since our tests against measurement counted no such run."}, "notes": ["The remaining notes are on the crystal's structure and ground state.", "The gap in r²SCAN is typically 20 to 30% too narrow, by our tests."], "caution": "Some of these results are doubtful; see the notes after them.", "values": {"largest_r_pm_per_V": null, "largest_n3r_pm_per_V": null, "largest_n3r_over_the_permittivity_along_the_field_pm_per_V": null}, "structure": {"cell": {"a": 8.887, "b": 9.323, "c": 5.334}, "sites": [["Ba", "4b", 0.25, 0.0035, 0], ["Ga", "8c", 0.053, 0.3276, 0.0229], ["O", "4a", 0, 0, 0.6642], ["O", "4b", 0.25, 0.3007, 0.1188], ["O", "8c", 0.0398, 0.3248, 0.6795]], "relaxed_in": "r²SCAN", "starting_structure": "a calculated one from the Open Quantum Materials Database"}, "ground_state": {"method": "r²SCAN", "program": "dft", "energy_above_hull_meV_per_atom": 11, "magnetic_order": "none"}, "notes_on_the_results": {"notes": ["This run failed a check, so its figures are only in these notes, as calculated, and aren't given as values. The polar vibrations' springs are so weak, above all that of the one at 32 cm⁻¹, that an error of 0.06 eV/Å² in the force constants could change the result by more than a quarter. That vibration's kinetic energy is 52% O and 39% Ga.", "The electrons' response keeps r²SCAN's own gap, which is about 3.7 eV on its k-mesh, though a mesh can miss the band edges. The cell is clamped, as above its acoustic resonances, so the part that a piezoelectric strain adds is left out.", "r in pm/V, with its electrons' and its ions' parts in brackets, and x, y and z along a, b and c: r₅₁ = −5.52 (−0.30, −5.22), r₃₃ = +1.84 (+0.87, +0.97), r₂₃ = −1.64 (−0.65, −0.98), r₄₂ = −1.29 (−0.66, −0.62), r₁₃ = +0.01 (−0.30, +0.32), and symmetry gives the rest.", "The largest coefficient for any polarisation of the light and direction of the field is 5.60 pm/V, for light polarised at θ = 44° from z and φ = 0° from x, and a field at θ = 80° from z and φ = 180° from x. The clamped permittivity along that field is 21.7.", "Of that coefficient, taken as positive, the electrons give +0.35 pm/V and the ions +5.25. The ions' largest part comes from the vibration at 32 cm⁻¹ (+5.45 pm/V, with its kinetic energy 52% on O and 39% on Ga). With the force constants stiffer by an assumed error of 0.06 eV/Å², the largest r would be about 3.49 pm/V. With them as much softer, it could change far more.", "The electrons' refractive index n at low frequency is 1.783 for light polarised along a, 1.809 along b and 1.796 along c. A field E changes the refractive index n by −n³rE/2.", "The product n³r reaches 32.1 pm/V, for about the same light and field as r.", "The ratio of n³r to the clamped permittivity along the field reaches 1.79 pm/V, for light polarised at θ = 37° from z and φ = 0° from x, and a field at θ = 32° from z and φ = −180° from x. There n is 1.791, the clamped permittivity is 12.3, and r is 3.85 pm/V, of which the electrons give +0.53 pm/V and the ions +3.32. The ions' largest parts come from the vibrations at 32 cm⁻¹ (+2.87 pm/V, with its kinetic energy 52% on O and 39% on Ga) and 488 cm⁻¹ (−0.53 pm/V, with 82% on O and 18% on Ga). With the force constants stiffer by an assumed error of 0.06 eV/Å², the r in the largest n³r over the permittivity would be about 2.73 pm/V. With them as much softer, it could change far more.", "The remaining notes are on the crystal's structure and ground state.", "The crystal lies 11 meV per atom above another structure of this formula, one built by analogy with a form of BaFe₂O₄, in space group Cmc2_1."]}, "run_times": {"this_property": ["r²SCAN DFPT Raman tensors and χ⁽²⁾ with their ground state (14 atoms, 18 k-points, 75-point k-mesh for the density and further k-points of its own for the field's response): 55 s on 16 vCPUs (AMD EPYC).", "r²SCAN DFPT Γ-point phonons, permittivity and Born charges with their ground state (14 atoms, 48 k-points, further k-points of its own for the field's response): 37 s on 16 vCPUs (AMD EPYC).", "Together these used 25 vCPU-minutes."]}}